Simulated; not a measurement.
{"formula": "KICl4", "space_group": "I4/mcm", "property": "Bader charges", "method": {"name": "r²SCAN+rVV10, with Bader's analysis of the density", "program": "our DFT code", "known_error": "In our tests on over 100 crystals, our DFT code's and VASP's mean charges of an element differed by 0.01 e in the median, and by about 0.3 e at most, in perchlorates, where our DFT code's match a calculation with all the electrons."}, "notes": ["A Bader charge is not an oxidation state: in a salt it's usually smaller, and in an alloy it also counts how the atoms share the space.", "Our own script averages the atoms' charges, and gives any maximum of the density on a bond between two like atoms of a non-metal or metalloid to those atoms.", "The values leave out spin–orbit coupling.", "The remaining notes are on the crystal's structure and ground state.", "The gap of a halide in r²SCAN+rVV10 is typically 25 to 35% too narrow, by our tests.", "With spin–orbit coupling a gap in r²SCAN+rVV10 is usually too narrow, so it needn't be nearer the real one than the gap without."], "values": {"mean_charges_e": {"K": 0.87, "I": 1.19, "Cl": -0.51}, "mean_basin_volumes_Å3": {"K": 20.2, "I": 27.3, "Cl": 32.0}}, "structure": {"cell": {"a": 7.444, "c": 13.288}, "sites": [["K", "4a", 0, 0, 0.25], ["I", "4d", 0, 0.5, 0], ["Cl", "16l", 0.1707, 0.6707, 0.133]], "relaxed_in": "r²SCAN+rVV10", "starting_structure": "a calculated one from the Alexandria database"}, "ground_state": {"method": "r²SCAN+rVV10", "program": "our DFT code", "energy_above_hull_meV_per_atom": 0, "magnetic_order": "none"}, "notes_on_the_results": {"notes": ["The basins leave out 5% of the cell, where the density is under 0.001 electrons per bohr³.", "The remaining notes are on the crystal's structure and ground state.", "The crystal's relaxation began in space group Ibam with 12 atoms in the primitive cell, and ended within 0.03 Å of the higher symmetry of space group I4/mcm.", "An estimate puts this formula's other structure higher. It rests on a stored DFT result in our DFT code's r²SCAN, shifted by a fit to the scale of our DFT code's r²SCAN+rVV10. Only the shift depends on a structure that a learned potential relaxed."]}, "run_times": {"this_property": ["Our DFT code, r²SCAN+rVV10 single point with Bader charges (12 atoms, 5×5×5 k-mesh): 31 s on 4 vCPUs (Intel Xeon)."]}}